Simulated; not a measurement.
{"formula": "Na2UO4", "space_group": "Pbam", "property": "orbital make-up of the electronic states", "method": {"name": "r²SCAN, with Löwdin's projections of the states", "program": "our DFT code", "known_error": "In our tests on 61 crystals, our DFT code and VASP agreed within 0.05 eV on a centre and 1 point on a share nine times in ten, but another choice of orbitals often changes a share by 10 to 60% of itself, and typically moves a centre by 0.1 eV, or by 0.3 for an early metal's d and 0.7 for a metal's p."}, "notes": ["Our DFT code projects the states on free atoms' orbitals, made orthogonal by Löwdin's method, and our own script averages over energy, so counts and shares are approximate.", "A shell's centre is the mean energy of the middle 80% of its filled states, over all its element's atoms, and its marks are the means around their 10% and 90% points. Its count includes its share of the bonds, so a formally empty shell has one too.", "What a shell has below the lowest energy that is counted, as in the 2s bands of N, O and F, is left out, so its count can be short.", "Energies are from the valence-band top, and states are counted down to −12 eV. A shell may have gaps between its marks, so its centre is a mean and needn't be a level. Weight in a distant band can pull a mark far out, and the centre too.", "In reality the 5f states of U are much changed by spin–orbit coupling and by correlation, which are left out, so their figures are only a rough guide.", "The shares of the highest filled and the lowest empty state are means over any states that are degenerate with them. Those within 0.3 eV can differ, since a flatter band nearby can outweigh that state.", "The rest of the states lies in shells that aren't named, such as most elements' outer s, or in no orbital, as between the atoms. Most metals' empty p shells aren't projected on, so their neighbours' counts and shares take in part of that weight.", "The d shell of U is wide enough to take in part of the neighbours' states, so its weight in the filled states can be too high.", "The remaining notes are on the crystal's structure and ground state.", "Where empty 5f levels set the gap, that in r²SCAN can be far narrower than a hybrid functional's, and we haven't tested it against measurement.", "With spin–orbit coupling a gap in r²SCAN is usually too narrow, so it needn't be nearer the real one than the gap without."], "structure": {"cell": {"a": 5.686, "b": 9.694, "c": 3.51}, "sites": [["Na", "4g", 0.0582, 0.3158, 0], ["U", "2b", 0, 0, 0.5], ["O", "4g", 0.211, 0.0543, 0], ["O", "4h", 0.1459, 0.8216, 0.5]], "relaxed_in": "r²SCAN", "starting_structure": "a calculated one from the Materials Project"}, "values": {"filled_shells": {"U 6d": {"electrons_per_atom": 1.7, "centre_eV": -3.35, "lower_mark_eV": -4.2, "upper_mark_eV": -1.8}, "U 5f": {"electrons_per_atom": 2.5, "centre_eV": -1.9, "lower_mark_eV": -3.1, "upper_mark_eV": -0.7}, "O 2p": {"electrons_per_atom": 4.7, "centre_eV": -2.23, "lower_mark_eV": -3.7, "upper_mark_eV": -0.8}}, "shares_within_0.3_eV_of_the_valence_band_top_percent": {"O 2p": 74, "U 5f": 16, "the rest": 9}, "shares_within_0.3_eV_of_the_conduction_band_bottom_percent": {"U 5f": 98, "O 2p": 1}, "shares_of_the_highest_filled_state_percent": {"O 2p": 72, "U 5f": 19, "the rest": 9}, "shares_of_the_lowest_empty_state_percent": {"U 5f": 97, "O 2p": 2, "the rest": 1}}, "ground_state": {"method": "r²SCAN", "program": "our DFT code", "energy_above_hull_meV_per_atom": 0, "magnetic_order": "none"}, "run_times": {"this_property": ["Our DFT code, r²SCAN single point with density of states (14 atoms, 105 k-points, 960-point k-mesh for the density of states): 20 s on 16 vCPUs (AMD EPYC)."]}}